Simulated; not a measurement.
{"step": "MeCpH* → (MeCp)* + H*", "abbreviations": {"MeCpH": "1-methylcyclopentadiene, C6H8", "MeCp": "methylcyclopentadienyl, C6H7"}, "face": "Ir(211)", "about": "Part of a network of reactions for the thermal atomic layer deposition of Ir on itself. The slab was cut from the crystal at rev-vdW-DF2's lattice (a = 3.859 Å), and is 8.5 Å thick, with its lowest 50% of atoms held. It has (111) terraces three atoms wide, between (100) steps. In rev-vdW-DF2's tests of this slab with Cl, CO and an adatom, a finer k-mesh than the energies' moved an energy of adsorption by up to 0.008 eV (0.4%), a wider cell (where the site was the same) by 0.009 eV (0.5%), and more held layers by 0.02 eV (1.2%), where the percentages are of those energies' mean size.", "method": "Plane-wave PAW DFT in our DFT code. rev-vdW-DF2 made the structures and vibrations, from starts that learned potentials proposed, and r²SCAN+rVV10, optB88-vdW and RPBE are single points on those structures. optB88-vdW is close kin to rev-vdW-DF2, so their agreement shows little, and RPBE has no dispersion, so it binds large fragments too weakly. A star marks what is adsorbed. Each fragment is alone in its cell on a clean face, where a film that grows is crowded and rough. Energies are electronic, with no zero-point energy unless they say so. The slab is Ir72, with its lowest 36 atoms held, in a cell of 1.09 nm² by 25 Å, with a dipole correction. Its k-mesh is 2×2 shifted for structures and 3×3 shifted for energies, which are extrapolated from a Gaussian smearing of 0.2 eV. Each energy had a search for lower electronic states. rev-vdW-DF2's also tested for a magnet, and the other methods have spin only where it found one. Wavenumbers are with the slab held still, so by the reduced mass the stretch of a bond to one of its atoms is too low, by up to about half where that atom is much the lighter. Reactants and products are each at their lowest found, and apart, from runs that aren't among those timed here. Free molecules and solids were relaxed in rev-vdW-DF2 too, in cells and meshes of their own, and each method has one cutoff for them and the slab. Atoms count as bonded within 1.22 times the sum of their covalent radii plus 0.1 Å, and hollows of different stacking aren't told apart.", "search": "The learned potential PET-MAD began 18 scans and 40 guesses with the bonds half made, and refined the lowest, which it also tried at 24 other places. Another learned potential climbed from 32 copies of the lowest tops. DFT tried 4 of the lowest paths, and a lower one may exist. Moves between sites and conformers are taken to be faster than the step. One calculator jumped between all these structures, which is the likely cause of any warning on its trajectory's energy.", "known_errors": ["Against 15 barriers of small molecules on Ru, Rh, Ir and NiAl, derived from measurements (three are those of functionals that match molecular beams, one of them RPBE), the mean absolute error was 0.41 eV (46% of the mean size) in rev-vdW-DF2, 0.50 (55%) in r²SCAN+rVV10, 0.35 (39%) in optB88-vdW and 0.16 (18%) in RPBE. On average rev-vdW-DF2 put the 7 from the gas 0.56 eV (77%) too low, the 5 splittings on the surface 0.29 eV (31%) too low and the 3 recombinations 0.28 eV (22%) too high. In rev-vdW-DF2, 29 differences between them of over 0.2 eV (0.87 on average) were 58% off, and 86% had the right sign. So rev-vdW-DF2 missed our pass mark (0.2 eV and 25%, with differences under 50% off and 85% right in sign). RPBE met it. Trends between faces are barely tested. No measured case had a halogen, a precursor or a large ligand, or was on Mo or a silicide.", "A random 162 steps were searched again on PET-MAD alone, about three times as hard and from another seed. In rev-vdW-DF2 its top was over 0.1 eV lower (about 14% of a typical barrier) in 24, and that much higher in 11. Only 10 of the lower ones were converged saddles that lead to the products, and those were at most 0.5 eV lower.", "As a test of the program alone, VASP made r²SCAN+rVV10 single points on the same structures for 1099 steps of smaller fragments without spin. Its barriers differed from our DFT code's by a mean 0.004 eV (0.6% of their mean size), and by at most 0.03."], "outcome": "The top is a saddle that was converged on DFT's forces, with a negative curvature along its mode. DFT relaxations from its two sides gave the structures before and after it. Those could stop at 0.05 eV/Å, so either may be a shelf and no true minimum.", "top_above_the_reactants_eV": {"rev-vdW-DF2": 0.7, "r²SCAN+rVV10": 0.69, "optB88-vdW": 0.81, "RPBE": 0.79, "range": "0.12 eV, 16% of their mean size (0.12 eV without RPBE)"}, "top_above_the_free_molecule_eV": {"rev-vdW-DF2": -2.7, "r²SCAN+rVV10": -3.16, "optB88-vdW": -2.48, "RPBE": -1.14, "range": "2.02 eV, 85% of their mean size (0.68 eV without RPBE)", "signs": "agree"}, "reaction_energy_eV": {"rev-vdW-DF2": -0.31, "r²SCAN+rVV10": -0.39, "optB88-vdW": -0.22, "RPBE": -0.24, "range": "0.17 eV, 59% of their mean size (0.17 eV without RPBE)", "signs": "agree"}, "rates": {"about": "By transition-state theory, at kT/h over the highest in free energy of the top and the two sides, with no tunnelling, diffusion or count of equivalent paths. Where two fragments meet, a constant is per site, and is to be multiplied by both coverages. The adsorbate's atoms vibrate harmonically on a rigid slab, with imaginary modes and those under 50 cm⁻¹ raised to that, which understates the entropy of what is loosely bound.", "°C": [200, 300, 400], "forward": {"rev-vdW-DF2_zero_point_change_to_the_top_eV": -0.14, "rev-vdW-DF2_prefactor_over_the_top_at_300_°C_per_s": "5.7e+12", "log10_rate_constant_per_s": {"rev-vdW-DF2": [6.7, 7.8, 8.6], "r²SCAN+rVV10": [6.8, 7.9, 8.7], "optB88-vdW": [5.5, 6.8, 7.7], "RPBE": [5.7, 7.0, 7.9], "range": [1.3, 1.1, 1.0], "range_without_RPBE": [1.3, 1.1, 1.0]}}, "backward": {"rev-vdW-DF2_zero_point_change_to_the_top_eV": 0.0, "rev-vdW-DF2_prefactor_over_the_top_at_300_°C_per_s": "6.8e+12", "log10_rate_constant_per_s": {"rev-vdW-DF2": [2.0, 3.9, 5.3], "r²SCAN+rVV10": [1.3, 3.3, 4.8], "optB88-vdW": [1.8, 3.8, 5.1], "RPBE": [1.9, 3.8, 5.2], "range": [0.7, 0.6, 0.5], "range_without_RPBE": [0.7, 0.6, 0.5]}}, "from_the_gas": {"about": "Of an ideal gas that is trapped at every collision, and then either leaves or takes this step, on 15 sites a nm².", "collisions_per_site_and_s_at_10_Pa": [9000.0, 8200.0, 7600.0], "log10_chance_per_collision": {"rev-vdW-DF2": [0.0, 0.0, 0.0], "r²SCAN+rVV10": [0.0, 0.0, 0.0], "optB88-vdW": [0.0, 0.0, 0.0], "RPBE": [0.0, 0.0, 0.0], "range": [0.0, 0.0, 0.0], "range_without_RPBE": [0.0, 0.0, 0.0]}}}, "in_rev-vdW-DF2": {"apart": {"MeCpH*": "C to 1 Ir (×4)", "(MeCp)*": "C to 1 Ir (×5)", "H*": "H to 2 Ir"}, "along_the_path": {"before": {"eV_against_the_top_on_the_structures_mesh": -0.05, "parting_C12–H13_Å": 1.21, "bonded": "C to 1 Ir (×5); H to 1 Ir"}, "top": {"eV_against_the_top_on_the_structures_mesh": 0.0, "parting_C12–H13_Å": 1.46, "bonded": "C to 1 Ir (×5); H to 1 Ir"}, "after": {"eV_against_the_top_on_the_structures_mesh": -0.72, "parting_C12–H13_Å": 2.65, "bonded": "C to 1 Ir (×5); H to 2 Ir"}}, "at_the_top": {"bonds_to_the_slab_Å": {"C5–Ir(s)": [2.19], "C6–Ir(s)": [2.15], "C8–Ir(s)": [2.19], "C10–Ir(s)": [2.16], "C12–Ir(s)": [2.3], "H13–Ir(s)": [1.69]}, "own_bonds_Å": {"C1–C5": 1.5, "C5–C6": 1.45, "C6–C8": 1.5, "C8–C10": 1.49, "C5–C12": 1.5, "C10–C12": 1.46}, "bader_charge_e": -0.05, "bader_charges_e": {"C1": 0.04, "C5": -0.06, "C6": -0.1, "C8": -0.08, "C10": -0.09, "C12": -0.06}, "work_function_eV": {"clean": 5.53, "with_it": 4.41}, "d_band_centre_of_the_bonded_atoms_when_clean_eV": -2.03, "largest_move_of_a_slab_atom_Å": 0.12, "wavenumbers_cm-1": "674i 92 120 160 192 209 324 349 423 428 558 583 621 670 744 814 840 868 899 909 929 972 1013 1020 1112 1133 1192 1242 1247 1298 1361 1374 1421 1435 1845 2903 2978 3011 3012 3016 3071 3088", "structure_Å": "C1 0.00 0.00 2.95; H2 0.72 -0.82 2.83; H3 -0.23 0.10 4.02; H4 0.49 0.93 2.61; C5 -1.25 -0.27 2.16; C6 -1.82 -1.56 1.87; H7 -1.37 -2.50 2.20; C8 -3.28 -1.46 1.57; H9 -3.95 -2.24 1.96; C10 -3.62 -0.04 1.87; H11 -4.60 0.24 2.28; C12 -2.40 0.70 2.22; H13 -2.21 1.80 1.28; H14 -2.43 1.46 3.01; Ir(s) -0.95 -0.79 0.05; Ir(s) -3.43 -1.58 -0.61; Ir(s) -3.14 1.06 0.07"}}, "notes": ["No barrier was sought between the gas and its adsorbed state."], "run_times": ["a search for a fragment's poses with the learned potential PET-MAD (86 atoms): 811 s on 16 vCPUs (Intel Xeon).", "a search for a step's saddles with the learned potential PET-MAD (86 atoms): 909 s on 16 vCPUs (AMD EPYC).", "rev-vdW-DF2 search for a saddle and its ends in our DFT code, with the learned potential PET-MAD choosing the steps, 2 runs (86 atoms): 580 to 990 s each on 16 vCPUs (AMD EPYC, Intel Xeon).", "rev-vdW-DF2 relaxation of a slab in our DFT code (72 atoms): 37 s on 16 vCPUs (AMD EPYC).", "rev-vdW-DF2 single point on a slab in our DFT code, with a search for lower electronic states, 3 runs (72 to 86 atoms): 23 to 1,294 s each on 16 vCPUs (AMD EPYC, Intel Xeon).", "r²SCAN+rVV10 single point on a slab in our DFT code, with a search for lower electronic states, 2 runs (72 to 86 atoms): 120 to 287 s each on 16 vCPUs (AMD EPYC).", "optB88-vdW single point on a slab in our DFT code, with a search for lower electronic states, 2 runs (72 to 86 atoms): 48 s each on 16 vCPUs (AMD EPYC).", "RPBE single point on a slab in our DFT code, with a search for lower electronic states, 2 runs (72 to 86 atoms): 37 to 72 s each on 16 vCPUs (AMD EPYC).", "searches for saddles and their ends with a learned potential, and not DFT (86 atoms): 38 s on one shared H100.", "rev-vdW-DF2 force constants of an adsorbate by finite differences in our DFT code, 3 runs (86 atoms): 610 to 1,968 s each on 16 vCPUs (AMD EPYC, Intel Xeon)."]}